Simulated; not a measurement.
{"formula": "ZnIn2F4", "space_group": "P2_1/m", "property": "band gap under pressure", "method": {"name": "r²SCAN+rVV10, from cells of slightly less and more volume with the shape and atoms relaxed, at 0 K", "program": "dft", "known_error": "In our tests of r²SCAN on nine mostly stiff crystals without moments, the gap's dE/d ln V was on average 1.0 eV from the measured one and its dE/dP 7 meV per GPa, though a soft crystal's error per GPa can be many times that."}, "caution": "Some of these results are doubtful; see the notes after them.", "structure": {"cell": {"a": 4.983, "b": 5.566, "c": 8.356, "beta": 96.6}, "sites": [["Zn", "2e", 0.0731, 0.25, 0.1862], ["In", "2e", 0.3888, 0.25, 0.8413], ["In", "2e", 0.6832, 0.25, 0.4948], ["F", "2e", 0.4591, 0.25, 0.22], ["F", "2e", 0.969, 0.25, 0.9643], ["F", "4f", 0.0543, 0.5117, 0.6674]], "relaxed_in": "r²SCAN+rVV10", "starting_structure": "a calculated one from the Alexandria database"}, "values": {"gap_slope_with_pressure_meV_per_GPa": -386, "gap_slope_with_log_volume_eV": 7.52, "least_direct_gap_slope_with_log_volume_eV": 6.32, "hydrostatic_bulk_modulus_GPa": 19.5}, "ground_state": {"method": "r²SCAN+rVV10", "program": "dft", "energy_above_hull_meV_per_atom": 119, "band_gap_eV": 1.02, "magnetic_order": "none"}, "notes_on_the_results": {"notes": ["With 2% less and more volume (steps of 0.02 in ln V), and the shape and atoms relaxed, the pressure changes by +0.45 and −0.33 GPa, which is a bulk modulus of 19.5 GPa. Each 1% of volume changes a by 0.56%, b by 0.39% and c by 0.07%, and the angles too.", "The r²SCAN+rVV10 gap changes by −150 meV when squeezed and by +151 meV when stretched, so dE/d ln V is 7.52 eV and dE/dP is −386.3 meV per GPa.", "The least direct gap changes by −130 meV when squeezed and by +123 meV when stretched, so its dE/d ln V is 6.32 eV and its dE/dP is −324.3 meV per GPa.", "A small strain leads to a lower energy, so the structure may be unstable, and these results are for it with its symmetry kept.", "The remaining notes are on the crystal's structure and ground state.", "The crystal's strongest bonds, judged by their lengths, formed layers before its relaxation, and now form a three-dimensional network.", "At its size, the gap in r²SCAN+rVV10 is typically 20 to 40% too narrow, by our tests, and can be under half the real one."]}, "run_times": {"this_property": ["r²SCAN+rVV10 relaxation in a fixed cell, 7 runs (14 atoms, 180 k-points): from 11 s (2 steps) to 24 s (7 steps) on 16 vCPUs (AMD EPYC), summing to 2.2 min.", "r²SCAN+rVV10 single point with band energies, 3 runs (14 atoms, bands at 70 k-points): from 9 s (108 k-points) to 11 s (40 k-points) on 16 vCPUs (AMD EPYC), summing to 29 s.", "Together these used 43 vCPU-minutes."]}}